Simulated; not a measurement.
{"formula": "ScFe2NiC", "space_group": "P4/mmm", "property": "magnetic ground state among collinear orders", "method": {"name": "r²SCAN", "program": "dft", "known_error": "On metals of V to Ni other than oxides and halides in our tests, it told rightly whether a magnet has a net moment or is an antiferromagnet in 82 of 96, made strong magnets' net moments 14% too large on average, and gave moments to 13 of 22 that have no magnetic order. Its competing phases and elements may have used any of our builds. Put on one zero, their energies agreed within 0.13 meV per atom in nine of ten, but about one magnetic run in fifty ended in another state."}, "notes": ["The moments are spins alone, and a site's is that within a sphere whose radius is about 0.4 of its atom's shortest bond.", "r²SCAN puts the magnetic metals Cr, Fe and Co too low in energy beside many of their compounds, so one that has been made can seem unstable, most of all where that element is among its competing phases.", "Plain r²SCAN's moments in the antiferromagnetic metals that we tested were about right where the measured ones are large, but 1 to 2 μB too high where those are about 2 μB or less. Plain r²SCAN also gives moments, small or large, to many metals that have no magnetic order."], "caution": "Some of these results are doubtful; see the notes after them.", "values": {"magnetic_order": "antiferromagnetic", "kind_of_order_is_decided_in_this_method": true, "net_moment_μB_per_formula_unit": 0.0, "site_moments_μB": {"Sc": [0.29, -0.29, 0.0], "Fe": [1.99, -1.99]}, "list_of_orders": [{"order": "spins opposed in half of the Fe–Fe pairs at 2.72 Å, all of the bridged Fe–Fe pairs at 3.84 Å, all of the other Fe–Fe pairs at 3.84 Å and none of the Fe–Fe pairs at 3.89 Å", "energy_meV_per_magnetic_atom": -51}, {"order": "the ground state's order (spins opposed in half of the Fe–Fe pairs at 2.72 Å, all of the bridged Fe–Fe pairs at 3.84 Å, none of the other Fe–Fe pairs at 3.84 Å and none of the Fe–Fe pairs at 3.89 Å)", "energy_meV_per_magnetic_atom": -45}, {"order": "spins opposed in all of the Fe–Fe pairs at 2.72 Å, none of the bridged Fe–Fe pairs at 3.84 Å, none of the other Fe–Fe pairs at 3.84 Å and none of the Fe–Fe pairs at 3.89 Å", "energy_meV_per_magnetic_atom": -31}, {"order": "parallel spins", "energy_meV_per_magnetic_atom": 0}]}, "structure": {"cell": {"a": 3.899, "c": 3.877}, "sites": [["Sc", "1a", 0, 0, 0], ["Fe", "2e", 0, 0.5, 0.5], ["Ni", "1c", 0.5, 0.5, 0], ["C", "1d", 0.5, 0.5, 0.5]], "relaxed_in": "r²SCAN", "starting_structure": "a calculated one from the Alexandria database"}, "ground_state": {"method": "r²SCAN", "program": "dft", "energy_above_hull_meV_per_atom": 190}, "notes_on_the_results": {"notes": ["By their coarse meshes of k-points, the list's energies can be several meV off.", "Spins are opposed in half of the Fe–Fe pairs at 2.76 Å and in none at 3.88 Å.", "This is the lowest state found from 16 collinear starts. The list's distances and energies, per Fe, are from rougher runs with fewer k-points, on the structure relaxed from parallel spins. With the two compared states relaxed and with the full k-points, this state lies 63 meV per Fe below parallel spins. The order that is lowest in the list ends 1.7 meV per Fe above this one. The list leaves out further states, from −19.4 up.", "In its magnetic order, a distortion shifts atoms by up to 0.02 Å, which is averaged out in the structure that is given."]}}